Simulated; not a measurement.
{"formula": "Ni5CuAl4", "space_group": "P4/mmm", "property": "plasma frequency and Fermi velocity", "method": {"name": "r²SCAN", "program": "The DFT code and BoltzTraP2 26.3.1", "known_error": "In our tests on 28 metals, its plasma frequencies missed the measured ones by 13% in the median and were mostly too high, most of all in the magnets Fe and FeSn, at 1.7 and 2.6 times the measured."}, "notes": ["BoltzTraP2 interpolated the bands from 1143 irreducible k-points. The sums over the Fermi surface are at 300 K, without spin–orbit coupling. The plasma frequency is Drude's, unscreened. All electrons are taken to have one mean free path λ, which isn't calculated. Correlations that make electrons heavier are left out."], "values": {"plasma_frequency_eV": 5.71, "rms_fermi_velocity_1e5_m_per_s": 5.98, "resistivity_times_mean_free_path_1e-16_ohm_m2": 9.45, "lowest_plasma_frequency_eV": 4.64, "highest_plasma_frequency_eV": 6.18, "resistivity_times_mean_free_path_along_best_axis_1e-16_ohm_m2": 7.97, "resistivity_times_mean_free_path_along_worst_axis_1e-16_ohm_m2": 15.0}, "structure": {"cell": {"a": 2.865, "c": 14.065}, "sites": [["Ni", "1a", 0, 0, 0], ["Ni", "2g", 0, 0, 0.204], ["Ni", "2g", 0, 0, 0.402], ["Cu", "1d", 0.5, 0.5, 0.5], ["Al", "2h", 0.5, 0.5, 0.1019], ["Al", "2h", 0.5, 0.5, 0.3062]], "relaxed_in": "r²SCAN", "starting_structure": "a calculated one from the Alexandria database"}, "ground_state": {"method": "r²SCAN", "program": "dft", "energy_above_hull_meV_per_atom": 18, "magnetic_order": "none"}, "notes_on_the_results": {"notes": ["The plasma frequency is 6.18 eV in the ab plane and 4.64 along c, with a root mean square of 5.71. On their own k-mesh, these sums have 0.40 states per eV and atom at the Fermi level.", "The resistivity times λ is 7.97 × 10⁻¹⁶ Ω m² in the ab plane and 15.0 along c, with a harmonic mean of 9.45."]}, "run_times": {"this_property": ["r²SCAN single point with band energies (10 atoms, 392 k-points, bands at 84 k-points): 17 s on 4 vCPUs (AMD EPYC).", "r²SCAN single point with band energies, 6 runs (10 atoms, 392 k-points): from 7 s (bands at 180 k-points) to 20 s (bands at 1,143 k-points) on 16 vCPUs (AMD EPYC), summing to 82 s.", "BoltzTraP2, band interpolation and Boltzmann transport, 4 runs (10 atoms): from 8 s (7 bands, 84 irreducible k-points) to 15 s (8 bands, 1,143 irreducible k-points) on 4 vCPUs (AMD EPYC), summing to 42 s.", "Together these used 26 vCPU-minutes."]}}